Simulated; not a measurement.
{"formula": "CsAuCl2", "space_group": "P6_3/mmc", "property": "effective masses", "method": {"name": "r²SCAN+rVV10 without spin–orbit coupling or phonons, as the bare bands' conductivity masses, averaged over each edge's carriers at 300 K", "program": "The DFT code and BoltzTraP2 26.3.1", "known_error": "In our tests against HSE06 with spin–orbit coupling, r²SCAN's mean masses were 8% off for the electrons of 12 semiconductors and 13% off for the holes of nine, which were mostly too light."}, "notes": ["A carrier's mass is the harmonic mean over directions.", "The distance to the next band is the least at one k-point, among the states within 0.1 eV of the edge.", "Spin–orbit coupling on its heavy atoms can change the masses markedly.", "Spin–orbit coupling splits a degenerate valence top, and can make the holes' density-of-states mass lighter.", "The remaining notes are on the crystal's structure and ground state.", "In our tests on compounds of Rh, Ir, Pd, Pt or Au with oxygen or a halogen, the gap in r²SCAN+rVV10 was typically 30 to 50% narrower than HSE06's, which may itself be too wide.", "With spin–orbit coupling a gap in r²SCAN+rVV10 is usually too narrow, so it needn't be nearer the real one than the gap without."], "values": {"electron_mass_mₑ": 0.84, "electron_masses_by_direction_mₑ": {"in the ab plane": 1.1, "along c": 0.57}, "electron_density_of_states_mass_mₑ": 0.85, "effective_density_of_conduction_states_at_300_K_per_cm3": 2e+19, "conduction_bottom_at": "Γ", "distance_to_the_next_conduction_band_eV": 0.57, "hole_mass_mₑ": 3.0, "hole_masses_by_direction_mₑ": {"in the ab plane": 9.3, "along c": 1.2}, "hole_density_of_states_mass_mₑ": 7.0, "effective_density_of_valence_states_at_300_K_per_cm3": 4.6e+20, "valence_top_at": "Γ", "distance_to_the_next_valence_band_eV": 0.0}, "structure": {"cell": {"a": 5.605, "c": 13.879}, "sites": [["Cs", "2a", 0, 0, 0], ["Au", "2c", "1/3", "2/3", 0.25], ["Cl", "4f", "1/3", "2/3", 0.0868]], "relaxed_in": "r²SCAN+rVV10", "starting_structure": "a calculated one, made by putting other elements into a structure from the Materials Project or the Crystallography Open Database and relaxing it with the learned potential PET-OMat"}, "ground_state": {"method": "r²SCAN+rVV10", "program": "dft", "energy_above_hull_meV_per_atom": 167, "magnetic_order": "none"}, "notes_on_the_results": {"notes": ["Two bands meet at the valence top, to within 5 meV."]}, "run_times": {"this_property": ["r²SCAN+rVV10 single point with band energies (8 atoms, 32 k-points, bands at 20 k-points): 12 s on 4 vCPUs (Intel Xeon).", "r²SCAN+rVV10 single point with band energies, 5 runs (8 atoms, 32 k-points): from 11 s (bands at 117 k-points) to 37 s (bands at 320 k-points) on 16 vCPUs (Intel Xeon), summing to 95 s.", "BoltzTraP2, band interpolation and Boltzmann transport (8 atoms, 6 bands, 580 irreducible k-points): 13 s on 4 vCPUs (AMD EPYC).", "Together these used 27 vCPU-minutes."]}}